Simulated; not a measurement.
{"formula": "Zr3Co2CuAl3", "space_group": "P-62m", "property": "magnetic ordering temperature, exchange couplings and magnons", "method": {"name": "r²SCAN linear response, with a classical Monte Carlo", "program": "The DFT code and UppASD 6.0.2"}, "notes": ["The spins are turned slightly, with all the electrons free to relax, and the energy is mapped on E = −Σ J e·e over pairs of unit vectors, so a positive J favours parallel spins.", "The Curie–Weiss temperature is much rougher than an ordering temperature, and can have the wrong sign where couplings compete.", "A coupling's neighbours are the number of such pairs that an atom of its first site has, on average.", "The remaining notes are on the crystal's structure and ground state.", "r²SCAN can give a metal moments that are too large, or that the real one lacks, and can choose the wrong order."], "caution": "Some of these results are doubtful; see the notes after them.", "structure": {"cell": {"a": 7.062, "c": 3.348}, "sites": [["Zr", "3f", 0.4072, 0, 0], ["Co", "2d", "1/3", "2/3", 0.5], ["Cu", "1a", 0, 0, 0], ["Al", "3g", 0.7426, 0, 0.5]], "relaxed_in": "r²SCAN", "starting_structure": "a calculated one from the Open Quantum Materials Database"}, "values": {"neel_temperature_K": 478, "mean_field_temperature_K": 674, "curie_weiss_temperature_K": -67, "model_keeps_the_order": true, "magnon_bandwidth_meV": 709, "fastest_magnon_speed_km_per_s": 170, "slowest_magnon_speed_km_per_s": 120, "mean_spins_with_what_they_induce_μB": {"Co": 0.66}, "chief_couplings": [{"pair": "Co–Co", "distance_Å": 3.35, "neighbours": 2, "spins": "parallel", "J_meV": 35.7}, {"pair": "Co–Co", "distance_Å": 4.08, "neighbours": 3, "spins": "opposed", "J_meV": -16.8}, {"pair": "Co–Co", "distance_Å": 5.28, "neighbours": 6, "spins": "opposed", "J_meV": -7.6}, {"pair": "Co–Co", "distance_Å": 6.7, "neighbours": 2, "spins": "parallel", "J_meV": 9.3}, {"pair": "Co–Co", "distance_Å": 7.06, "neighbours": 6, "spins": "parallel", "J_meV": -1.4}]}, "ground_state": {"method": "r²SCAN", "program": "dft", "energy_above_hull_meV_per_atom": 0, "magnetic_order": "antiferromagnetic"}, "notes_on_the_results": {"notes": ["In this calculation it is a metal.", "All of one atom's couplings add up to: Co +174 meV. In such a sum each counts as positive where it favours this order. The model fades them out between 12 and 24 Å, and each sum is of the faded ones, though the chief couplings are given whole. In the model, parallel spins lie 96 meV per spin above this order, with the structure held.", "In the model this order is stable against every small turn, so no spiral, canting or other order lies lower.", "Moments this small change their size as they turn, which the model leaves out, so the temperatures may be wrong by a factor of two or more.", "The magnons are from linear spin-wave theory without anisotropy. The higher magnons would be broadened by the electrons' spin flips. The model holds these small moments at a fixed size, so its magnons may be far off.", "The response is on a k-mesh of 735 points, with a smearing of 0.1 eV.", "A metal's distant couplings converge slowly. In our test on 142 metals of up to 16 atoms, by the force theorem, a k-mesh 1.5 times as fine, with the couplings faded out by 36 Å, changed the mean-field temperature by a median 1%. It changed those stiffnesses and magnon speeds that we would give as values by a median 3%, and one in ten by over 14%, and it reversed the order's stability against small turns in 9 of the metals."]}, "run_times": {"this_property": ["r²SCAN single point (9 atoms, 128 k-points, spin-polarised, light settings): 11 s on 4 vCPUs (AMD EPYC).", "r²SCAN single point with exchange couplings (9 atoms, 735 k-points, spin-polarised): 5.7 min on 8 vCPUs (Intel Xeon).", "UppASD, classical Heisenberg Monte Carlo temperature scan with the model's ground state and spin waves (2 spins and 794 couplings per cell, supercells of some thousands of spins): 6.2 min on 2 vCPUs (Intel Xeon).", "Together these used 58 vCPU-minutes."]}}